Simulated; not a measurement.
{"formula": "SrFe2Si2", "space_group": "Fddd", "property": "electric field gradients and quadrupole couplings", "method": {"name": "r²SCAN", "program": "dft", "known_error": "In our tests on 74 crystals, none a known magnet or with a U, 83 quadrupole couplings lay typically 10% from the measured ones, but small ones can be far off, and in four salts with nearly degenerate d orbitals Fe's Mössbauer splittings were mostly 1.6 to 3 times too large."}, "notes": ["The gradients are for atoms at rest. Vzz is the tensor's principal value of largest size. A coupling is the size of eQVzz/h, for the isotope's tabulated quadrupole moment Q (Stone, IAEA, INDC(NDS)-0833, 2021).", "The gradients are those of the magnetic state, whose order, uneven filling of the orbitals or slight distortion can give a site a gradient or an asymmetry that the structure's symmetry forbids. Where it makes a site's atoms differ, the largest is given. An NQR line leaves out the hyperfine field of that order, which would split it.", "The remaining notes are on the crystal's structure and ground state.", "r²SCAN puts the magnetic metals Cr, Fe and Co too low in energy beside many of their compounds, so one that has been made can seem unstable, most of all where that element is among its competing phases.", "r²SCAN can give a metal moments that are too large, or that the real one lacks, and can choose the wrong order."], "caution": "Some of these results are doubtful; see the notes after them.", "values": {"sites": {"Sr": {"Vzz_1e21_V_per_m2": 5.4, "asymmetry": 0.08, "Vzz_axis": "along c", "isotope": "87Sr", "quadrupole_coupling_size_MHz": 39.8, "highest_NQR_line_MHz": 6.64}, "Fe": {"Vzz_1e21_V_per_m2": 6.45, "asymmetry": 0.35}, "Si": {"Vzz_1e21_V_per_m2": 5.66, "asymmetry": 0.58}}}, "structure": {"origin_choice": 2, "cell": {"a": 5.971, "b": 9.968, "c": 12.102}, "sites": [["Sr", "8a", 0.125, 0.125, 0.125], ["Fe", "16g", 0.125, 0.125, 0.508], ["Si", "16f", 0.125, 0.4434, 0.125]], "relaxed_in": "r²SCAN", "starting_structure": "a calculated one from the Alexandria database"}, "ground_state": {"method": "r²SCAN", "program": "dft", "energy_above_hull_meV_per_atom": 149, "magnetic_order": "antiferromagnetic"}, "notes_on_the_results": {"notes": ["At Fe and Si, a coarser mesh of k-points may change the gradient by up to a quarter, or by 0.04 × 10²¹ V/m² where it is small.", "The remaining notes are on the crystal's structure and ground state.", "Another structure of this formula, one built by analogy with a form of SrCo₂Si₂, in space group I4/mmm, lies 46 meV per atom below the crystal."]}, "run_times": {"this_property": ["r²SCAN single point with electric field gradients, 2 runs (10 atoms, spin-polarised): 73 s (1,024 k-points) and 2.7 min (2,352 k-points) on 16 vCPUs (AMD EPYC)."]}}